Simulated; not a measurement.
{"formula": "Ba2TiGe2O8", "space_group": "P4bm", "property": "Seebeck coefficient against doping and temperature", "of": {"carriers": "holes"}, "method": {"name": "Boltzmann equation at a constant relaxation time, on r²SCAN's bands with spin–orbit coupling", "program": "The DFT code and BoltzTraP2 26.3.1", "known_error": "In our only tests with gaps over 1 eV in r²SCAN, on three oxides and TiCoSb, whose gaps reach 2.2 eV, it fell short of all 14 measured coefficients, typically by a third. Our checks add no k-points between the lines that a note describes, so a value can occasionally be off by several times what they show, above all where many bands cross near an edge, as in a supercell."}, "notes": ["Each mass is that of one parabolic band with as many holes and the same conductivity or Seebeck coefficient.", "While one sign of carrier conducts, the coefficient depends on how the relaxation time changes with energy, and not on its length. The second set of values has scattering in proportion to the density of states, which in doped crystals missed measurements by more, nearly always falling short, and sometimes had the wrong sign.", "Doping only moves the Fermi level in the static crystal's bands, which is crude at 10²¹ per cm³. Phonon drag and polarons are left out, and whether the crystal can be so doped or so heated isn't calculated.", "The remaining notes are on the crystal's structure and ground state.", "A measured crystal that otherwise matches it is reported with a distortion to a lower symmetry, which the calculated one lacks.", "In a wide-gap oxide of Ti, V, Nb, Ta, Mo or W, the gap in r²SCAN is typically 0 to 15% below the measured edge of absorption, by our tests."], "caution": "Some of these results are doubtful; see the notes after them.", "values": {"net_doping_per_cm3": [1e+18, 1e+19, 1e+20, 1e+21], "seebeck_coefficient_microvolt_per_K": {"300 K": [774, 575, 377, 175], "600 K": [805, 606, 407, 205], "900 K": [818, 619, 420, 218]}, "seebeck_coefficient_with_scattering_by_density_of_states_microvolt_per_K": {"300 K": [808, 610, 412, 219], "600 K": [852, 653, 455, 253], "900 K": [852, 654, 455, 251]}, "seebeck_coefficient_by_axis_microvolt_per_K": {"a": {"300 K": [774, 575, 376, 175], "600 K": [804, 606, 407, 204], "900 K": [816, 617, 418, 215]}, "c": {"300 K": [null, null, null, null], "600 K": [null, null, null, null], "900 K": [null, null, null, null]}}, "conductivity_over_relaxation_time_1e18_per_ohm_m_s": {"300 K": [0.0063, 0.063, 0.63, 5.8], "600 K": [0.005, 0.05, 0.5, 4.7], "900 K": [0.0042, 0.042, 0.42, 4.0]}, "conductivity_over_relaxation_time_by_axis_1e18_per_ohm_m_s": {"a": {"300 K": [0.0094, 0.094, 0.93, 8.7], "600 K": [0.0074, 0.074, 0.74, 7.0], "900 K": [0.0062, 0.062, 0.61, 5.9]}, "c": {"300 K": [null, null, null, null], "600 K": [null, null, null, null], "900 K": [null, null, null, null]}}, "fermi_level_below_the_valence_band_top_eV": {"300 K": [-0.19, -0.13, -0.07, 0.0], "600 K": [-0.41, -0.29, -0.17, -0.04], "900 K": [-0.64, -0.46, -0.28, -0.09]}, "conductivity_mass_in_electron_masses": {"300 K": [4.5, 4.5, 4.5, 4.8], "600 K": [5.7, 5.7, 5.7, 6.0], "900 K": [6.7, 6.7, 6.8, 7.1]}, "seebeck_mass_in_electron_masses": {"300 K": [8.8, 8.8, 8.7, 7.7], "600 K": [5.6, 5.6, 5.5, 5.0], "900 K": [4.1, 4.1, 4.1, 3.7]}, "highest_power_factor_over_relaxation_time_1e10_W_per_m_K2_s": {"300 K": 18, "600 K": 20, "900 K": 19}, "doping_at_that_power_factor_per_cm3": {"300 K": 8e+20, "600 K": 1e+21, "900 K": 1e+21}, "seebeck_coefficient_at_that_power_factor_microvolt_per_K": {"300 K": 192, "600 K": 205, "900 K": 218}, "gap_of_these_bands_eV": 4.5}, "structure": {"cell": {"a": 8.762, "c": 5.365}, "sites": [["Ba", "4c", 0.172, 0.672, 0], ["Ti", "2a", 0, 0, 0.4425], ["Ge", "4c", 0.3681, 0.8681, 0.4784], ["O", "2a", 0, 0, 0.7568], ["O", "2b", 0.5, 0, 0.3414], ["O", "4c", 0.3729, 0.8729, 0.7972], ["O", "8d", 0.0806, 0.1985, 0.3296]], "relaxed_in": "r²SCAN", "starting_structure": "a measured one from the Crystallography Open Database"}, "ground_state": {"method": "r²SCAN", "program": "dft", "energy_above_hull_meV_per_atom": 9, "magnetic_order": "none"}, "notes_on_the_results": {"notes": ["The bands have a gap of 4.50 eV, against a gap of 4.50 eV without spin–orbit coupling.", "Within 0.3 eV of their top, the valence bands have maxima at a point near k = (0.23, 0.23, 0.03) (2 valleys), at a point near k = (0.23, 0.23, 0.03) (2 valleys), at A (one valley, in one spin–orbit branch, 0.07 eV lower) and at Z (one valley, 0.25 eV lower). Here k is in the reciprocal axes of the conventional cell. Valleys with a barrier of under 15 meV between them count as one. Where the coupling parts the spins, a valley that is named for a point may lie beside it. Where two bands cross, the interpolation can make the crossing look like a valley.", "The sums count the calculated bands' states within 1.2 eV of the band edges, with BoltzTraP2's limit on the Fermi function's argument (fd._FD_XMAX) set to 60. For the second set, our script finds the mean squared velocity at each energy in bins of 0.005 meV, on up to eight randomly shifted k-meshes.", "BoltzTraP2 interpolated the bands from 716 k-points that symmetry leaves distinct, and misses further points near the edges by about 1 meV. The crystal's lattice planes lie up to 8.8 Å apart, so each k-point near a band edge was put on a line of 12 across the zone, at right angles to those planes. As a check, the sums were repeated with lines of half as many, with other random shifts. That changes the given tables of Seebeck coefficients and conductivities by 5% or less, with a coefficient's size taken as at least 86 μV/K and at most 500. Any that it changes by over 5%, or doesn't give, is null, as is an axis's coefficient wherever its conductivity is. So is any mass or power factor that rests on one, or itself changes by over 10%, or whose best doping isn't settled.", "The values without an axis are for grains of all orientations side by side. It can conduct under 5% as well along c as it does at best, so the coefficient there is of little use.", "The highest power factor is sought among the dopings of 10¹⁷ to 10²¹ per cm³ that give the coefficient the carriers' own sign, and leave the Fermi level within 0.5 eV of the gap. At 600 and 900 K it is still rising at one of those limits.", "The remaining notes are on the crystal's structure and ground state.", "The crystal's relaxation began in space group Cmm2 with 26 atoms in the primitive cell, and ended within 0.03 Å of the higher symmetry of space group P4bm."]}, "run_times": {"this_property": ["r²SCAN+SOC single point with band energies, 3 runs (26 atoms, 24 k-points): from 37 s (bands at 24 k-points) to 2.7 min (bands at 132 k-points) on 16 vCPUs (AMD EPYC), summing to 5.3 min.", "r²SCAN+SOC single point with band energies, 3 runs (26 atoms, 24 k-points): from 3.5 min (bands at 160 k-points) to 4.4 min (bands at 159 k-points) on 16 vCPUs (Intel Xeon), summing to 12 min.", "BoltzTraP2, band interpolation and Boltzmann transport, 2 runs (26 atoms, 58 bands): 51 s (716 irreducible k-points) and 55 s (566 irreducible k-points) on 4 vCPUs (AMD EPYC).", "BoltzTraP2, band interpolation and search for valleys (26 atoms, 58 bands, 244 irreducible k-points): 2 s on 4 vCPUs (AMD EPYC).", "Together these used 4.8 vCPU-hours."]}}